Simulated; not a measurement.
{"formula": "CaZnAs", "space_group": "C2/m", "property": "spin–orbit splittings at the band edges", "method": {"name": "r²SCAN with spin–orbit coupling", "program": "dft", "known_error": "In our tests on 11 semiconductors with no atom heavier than tellurium, r²SCAN's split-off energies were typically 5% under the measured ones (in Carrier and Wei, arXiv:cond-mat/0403409), while its gaps are usually too narrow, and its spin splittings have had only one test against measurement (Sakano et al., arXiv:1205.3005)."}, "notes": ["The bands, and so the gap, were made self-consistent with spin–orbit coupling, with no atom moved.", "The crystal has an inversion, which with time reversal keeps every level twofold, so no band's spins are split.", "Coordinates of k are in the reciprocal axes of the conventional cell."], "caution": "The crystal's structure or ground state is in some doubt; see the notes after the results.", "structure": {"cell": {"a": 10.5, "b": 4.034, "c": 7.093, "beta": 122.91}, "sites": [["Ca", "4i", 0.0505, 0, 0.3161], ["Zn", "4i", 0.3558, 0, 0.938], ["As", "4i", 0.3092, 0, 0.2731]], "relaxed_in": "r²SCAN", "starting_structure": "a calculated one from the Alexandria database"}, "values": {"r²SCAN_gap_without_the_coupling_eV": 0.12, "r²SCAN_gap_with_the_coupling_eV": 0.12, "valence_top_at": "near k = (0.99, 0.18, −0.49)", "conduction_bottom_at": "zone-boundary point k = (0, 0, 0.5)", "valence_spin_splitting_meV": 0, "valence_spin_splitting_coefficient_α_eV_Å": 0, "conduction_spin_splitting_meV": 0, "conduction_spin_splitting_coefficient_α_eV_Å": 0}, "ground_state": {"method": "r²SCAN", "program": "dft", "energy_above_hull_meV_per_atom": 121, "magnetic_order": "none"}, "notes_on_the_results": {"notes": ["Without the coupling, neither edge is a threefold level that lies clear of the other bands, so no split-off energy is given.", "The remaining notes are on the crystal's structure and ground state.", "In r²SCAN, a gap as narrow as this crystal's is often half the real one, or less."]}, "run_times": {"this_property": ["r²SCAN+SOC single point with band energies (6 atoms, 120 k-points, with a search for the band edges over many further k-points): 12 s on 16 vCPUs (Intel Xeon)."]}}